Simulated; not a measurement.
{"formula": "YPd5P2", "space_group": "Immm", "property": "electric field gradients and quadrupole couplings", "method": {"name": "r²SCAN", "program": "dft", "known_error": "In our tests on 74 crystals, 83 quadrupole couplings of various elements lay typically 10% from the measured ones, and within 25% four times in five, though small ones can be far off."}, "notes": ["The gradients are for atoms at rest. Vzz is the tensor's principal value of largest size. A site's number counts its element's sites in the structure's order."], "caution": "Some of these results are doubtful; see the notes after them.", "values": {"sites": {"Y": {"Vzz_1e21_V_per_m2": -2.52, "asymmetry": 0.92}, "Pd1": {"Vzz_1e21_V_per_m2": null}, "Pd2": {"Vzz_1e21_V_per_m2": null}, "P": {"Vzz_1e21_V_per_m2": 2.77, "asymmetry": 0.46, "Vzz_axis": "along a"}}}, "structure": {"cell": {"a": 4.031, "b": 6.988, "c": 9.216}, "sites": [["Y", "2a", 0, 0, 0], ["Pd", "2d", 0.5, 0, 0.5], ["Pd", "8l", 0, 0.1995, 0.3475], ["P", "4j", 0.5, 0, 0.2471]], "relaxed_in": "r²SCAN", "starting_structure": "a calculated one from the Alexandria database"}, "ground_state": {"method": "r²SCAN", "program": "dft", "energy_above_hull_meV_per_atom": 65, "magnetic_order": "none"}, "notes_on_the_results": {"notes": ["In 10²¹ V/m², Vzz comes out as +3.59 (asymmetry 0.88) at Pd1 and +3.19 (asymmetry 0.80) at Pd2. That isn't given as a value, since it's what is left of large parts that cancel, on which our codes have disagreed.", "By Löwdin's projections, P's p orbital along the axis of Vzz holds 1.22 electrons, and the two across it 1.24 each on average. These counts move charge from anions to cations, so they compare only between sites with like neighbours, and to about 0.03 electron. In our tests an imbalance of under 0.2 electron followed the gradient poorly.", "At Y, a coarser mesh of k-points may change the gradient by up to a quarter, or by 0.04 × 10²¹ V/m² where it is small.", "Where the asymmetry is near 1, Vzz's sign and axis say little."]}, "run_times": {"this_property": ["r²SCAN single point with electric field gradients, 2 runs (8 atoms): 10 s (1,536 k-points) and 19 s (2,880 k-points) on 16 vCPUs.", "r²SCAN single point (8 atoms, 720 k-points): 20 s on 4 vCPUs (AMD EPYC).", "Together these used 9.1 vCPU-minutes."]}}